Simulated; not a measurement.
{"formula": "SrAu", "space_group": "P2_1/m", "property": "Bader charges", "method": {"name": "r²SCAN, with Bader's analysis of the density", "program": "our DFT code", "known_error": "In our tests on over 100 crystals, our DFT code's and VASP's mean charges of an element differed by 0.01 e in the median, and by about 0.3 e at most, in perchlorates, where our DFT code's match a calculation with all the electrons."}, "notes": ["A Bader charge is not an oxidation state: in a salt it's usually smaller, and in an alloy it also counts how the atoms share the space.", "Our own script averages the atoms' charges, and gives any maximum of the density on a bond between two like atoms of a non-metal or metalloid to those atoms.", "Electrons between the atoms, as in an electride, count as an atom's unless the density has a maximum there.", "The values leave out spin–orbit coupling."], "values": {"mean_charges_e": {"Sr": 1.35, "Au": -1.35}, "mean_basin_volumes_Å3": {"Sr": 21.1, "Au": 37.7}}, "structure": {"cell": {"a": 6.182, "b": 4.726, "c": 40.369, "beta": 94.25}, "sites": [["Sr", "2e", 0.0279, 0.25, 0.0862], ["Sr", "2e", 0.4587, 0.25, 0.8861], ["Sr", "2e", 0.555, 0.25, 0.5863], ["Sr", "2e", 0.6513, 0.25, 0.2864], ["Sr", "2e", 0.654, 0.25, 0.7863], ["Sr", "2e", 0.7503, 0.25, 0.4863], ["Sr", "2e", 0.7365, 0.25, 0.9863], ["Sr", "2e", 0.8467, 0.25, 0.1863], ["Sr", "2e", 0.8351, 0.25, 0.6861], ["Sr", "2e", 0.9312, 0.25, 0.3861], ["Au", "2e", 0.0418, 0.25, 0.5577], ["Au", "2e", 0.1382, 0.25, 0.2577], ["Au", "2e", 0.1402, 0.25, 0.7578], ["Au", "2e", 0.2232, 0.25, 0.9577], ["Au", "2e", 0.2363, 0.25, 0.4579], ["Au", "2e", 0.3323, 0.25, 0.1577], ["Au", "2e", 0.3217, 0.25, 0.6579], ["Au", "2e", 0.4176, 0.25, 0.3579], ["Au", "2e", 0.5138, 0.25, 0.0578], ["Au", "2e", 0.9455, 0.25, 0.8578]], "relaxed_in": "r²SCAN", "starting_structure": "a measured one from the Crystallography Open Database"}, "ground_state": {"method": "r²SCAN", "program": "our DFT code", "energy_above_hull_meV_per_atom": 0, "magnetic_order": "none"}, "run_times": {"this_property": ["Our DFT code, r²SCAN single point with Bader charges (40 atoms, 80 k-points): 90 s on 16 vCPUs (AMD EPYC)."]}}